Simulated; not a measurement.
{"formula": "RbNbS3", "space_group": "Cmc2_1", "property": "band gap", "method": {"name": "HSE06, without phonons or spin–orbit coupling, but for the values that name the coupling", "program": "dft", "known_error": "In our tests on 150 semiconductors to which it gave 1 to 4 eV, HSE06 missed the measured gap by 0.3 eV on average, and was up to about 1 eV too narrow in ionic ones."}, "caution": "The crystal's structure or ground state is in some doubt; see the notes after the results.", "structure": {"cell": {"a": 7.028, "b": 12.464, "c": 6.082}, "sites": [["Rb", "4a", 0, 0.1735, 0], ["Nb", "4a", 0, 0.4634, 0.3111], ["S", "4a", 0, 0.31, 0.4945], ["S", "8b", 0.2355, 0.439, 0.0109]], "relaxed_in": "r²SCAN+rVV10", "starting_structure": "a calculated one from the Open Quantum Materials Database"}, "values": {"band_gap_eV": 1.3, "gap_type": "direct", "valence_top_at": "Γ", "conduction_bottom_at": "Γ", "least_direct_gap_eV": 1.3, "band_gap_with_spin_orbit_eV": 1.3}, "ground_state": {"method": "r²SCAN+rVV10", "program": "dft", "energy_above_hull_meV_per_atom": 15, "band_gap_eV": 0.79, "magnetic_order": "none"}, "notes_on_the_results": {"notes": ["Spin–orbit coupling doesn't change the gap in r²SCAN on this structure, and so is taken not to change HSE06's.", "The remaining notes are on the crystal's structure and ground state.", "The crystal's relaxation moved far from the starting structure."]}, "run_times": {"this_property": ["HSE06 single point (10 atoms, 64 k-points): 15 s on 16 vCPUs (Intel Xeon).", "r²SCAN single point, 2 runs (10 atoms): 8 s (36 k-points) and 21 s (144 k-points) on 4 vCPUs (Intel Xeon).", "r²SCAN single point with band energies (10 atoms, 96 k-points, bands at 95 k-points): 10 s on 16 vCPUs (Intel Xeon).", "r²SCAN single point with band energies (10 atoms, 96 k-points, bands at 4 k-points): 16 s on 4 vCPUs (Intel Xeon).", "r²SCAN+SOC single point with band energies (10 atoms, 72 k-points, with a search for the band edges over many further k-points): 32 s on 16 vCPUs (Intel Xeon).", "Together these used 18 vCPU-minutes.", "Of these, the runs added for a study of the band edges with spin–orbit coupling (methods run: r²SCAN, r²SCAN+SOC) used 14 vCPU-minutes.", "A calculation may also rest on runs that weren't added for it."]}}